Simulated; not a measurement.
{"formula": "Ba5Y8Zn4O21", "space_group": "I4/m", "property": "lattice thermal conductivity", "of": {"temperature_K": 300}, "method": {"name": "the phonons' Boltzmann equation with three-phonon, four-phonon and isotope scattering, and wave-like tunnelling between branches, on forces from r²SCAN", "program": "The DFT code, phono3py 4.13 and FourPhonon 1.3, with our own scripts for the force constants", "known_error": "Our test against measurement left out runs that failed such a check."}, "notes": ["The crystal is taken as perfectly ordered, and any mixing of its elements on one kind of site, as in a solid solution, would usually lower the conductivity, and greatly if their masses differ widely.", "An element's sites are numbered in the order in which the structure lists them.", "Wavevectors q are in the reciprocal axes of the conventional cell.", "The remaining notes are on the crystal's structure and ground state.", "The gap in r²SCAN is typically 20 to 30% too narrow, by our tests."], "caution": "Some of these results are doubtful; see the notes after them.", "structure": {"cell": {"a": 13.761, "c": 5.707}, "sites": [["Ba", "2a", 0, 0, 0], ["Ba", "8h", 0.1391, 0.4652, 0], ["Y", "8h", 0.1674, 0.7523, 0], ["Y", "8h", 0.3573, 0.5883, 0], ["Zn", "8h", 0.0408, 0.2511, 0], ["O", "2b", 0, 0, 0.5], ["O", "8h", 0.0367, 0.6283, 0], ["O", "16i", 0.0475, 0.8219, 0.2489], ["O", "16i", 0.1474, 0.2584, 0.2468]], "relaxed_in": "r²SCAN", "starting_structure": "a calculated one from the Materials Project"}, "values": {"conductivity_W_per_m_K": null}, "ground_state": {"method": "r²SCAN", "program": "dft", "energy_above_hull_meV_per_atom": 0, "magnetic_order": "none"}, "notes_on_the_results": {"notes": ["The conductivity isn't settled, since the mesh of phonons is too coarse for it.", "The solution itself came to 3.37 W/(m K), as a mean over directions. That and the figures below may be far off, and count as no values. The force constants were fitted to the forces in 38 randomly displaced supercells, with Born charges found by perturbation theory with r²SCAN.", "By direction, the solution came to 3.18 W/(m K) in the plane of a and b, and 3.76 along c.", "The heat capacity is 2.46 MJ/(m³ K). In displacements as large as classical thermal motion's, the cubic forces are 14% of the harmonic ones. The strongest bonds set that figure, which says little of a loosely held atom. Over all the modes, most of which carry little heat, the phonons' widths are on average 2.9% of their frequencies. Four-phonon collisions make 6% of the scattering of those that carry the heat.", "Half of the heat is carried by phonons below 48 cm⁻¹, and nine tenths below 182, in a spectrum that reaches 607. Half is carried by free paths of over 47 nm, in modes that hold 0.38% of the heat capacity. Half is carried by phonons that are faster than 2.9 km/s, and half by those that live longer than 13 ps. These medians follow whichever modes still carry the heat, so more scattering can raise them.", "By frequency, in steps of 50 cm⁻¹ from zero, the shares of the heat are 53, 28, 7, 3, 2 and 2%, with 5% above 300. By branch, counted from the lowest at each wavevector, the first 6 carry 21, 25, 24, 4, 2 and 1%, and the other 108 together 22%.", "These are the 8 modes with the largest shares of the heat on this mesh of 126 wavevectors, each with its number of equivalent wavevectors, its frequency, speed and lifetime, and their joint share: branch 3 at q = (1/3, 0, 0), ×4, 48 cm⁻¹, 5.6 km/s, 26 ps, 14.0%; branch 2 at q = (1/3, 0, 1/7), ×8, 43 cm⁻¹, 3.3 km/s, 21 ps, 6.4%; branch 2 at q = (1/3, 0, 0), ×4, 25 cm⁻¹, 3.1 km/s, 32 ps, 5.1%; branch 3 at q = (0, 0, 1/7), ×2, 55 cm⁻¹, 5.9 km/s, 16 ps, 4.7%; branch 2 at q = (1/3, 1/3, 0), ×4, 39 cm⁻¹, 3.1 km/s, 32 ps, 4.5%; branch 3 at q = (1/3, 0, 1/7), ×8, 64 cm⁻¹, 4.3 km/s, 8.4 ps, 4.4%; branch 1 at q = (1/3, 0, 0), ×4, 21 cm⁻¹, 2.7 km/s, 34 ps, 4.0%; branch 1 at q = (1/3, 0, 1/7), ×8, 33 cm⁻¹, 2.8 km/s, 17 ps, 3.8%. The modes nearest Γ also stand for the longer waves that the mesh misses, so their shares, and those of the lowest frequencies, depend on the mesh.", "It would be 5% higher without four-phonon scattering, the same with one isotope of each element, and the same by relaxation times, which treat every collision as resisting the flow. Tunnelling between modes gives 21% of it, or 0.70 W/(m K), which is left out of the shares of the heat above. Our own correction for the longest sound waves, which phono3py's mesh samples poorly, gives 18% of the conductivity. In grains of 100 nm, whose walls scatter every phonon, it is 2.43 W/(m K), or 72% as much. That includes 0.70 W/(m K) of tunnelling, which was calculated again with the walls' scattering added to the modes' widths. Of the heat in those grains, tunnelling aside, half is carried below 58 cm⁻¹ and nine tenths below 249, and the lowest three branches carry 58%. With tunnelling, the conductivity within such a grain is 2.15 W/(m K) along a, 2.15 along b and 2.99 along c. Tunnelling isn't calculated again for the mean values without four-phonon scattering and with one isotope of each element, but is held at 0.70 W/(m K).", "By the fitted force constants, the lowest optical mode at Γ is 70 cm⁻¹, moving the atoms mostly perpendicular to c, with 89% of its kinetic energy on Ba (89% on Ba2); and the lowest mode of the waves that double the cell, at q = (1/2, 1/2, 0), is 41 cm⁻¹, moving the atoms mostly along c, with 41% of its kinetic energy on Y (22% on Y2 and 18% on Y1), 26% on Ba (16% on Ba2 and 11% on Ba1), 19% on O and 14% on Zn. A mode can be low because its atoms are heavy, so these shares needn't show which atom is held most loosely.", "A separate calculation of its harmonic spectrum, by frozen waves, found no imaginary mode at its own wavevectors."]}, "run_times": {"this_property": ["Drawing of randomly displaced supercells: 3 s on 4 vCPUs (AMD EPYC).", "r²SCAN single point, 40 runs: from 12 s (114 atoms, 3 k-points) to 1.8 min (152 atoms, 4 k-points) on 16 vCPUs, summing to 19 min.", "r²SCAN single point, 2 runs (114 atoms, 1 k-point): 20 to 21 s each on 4 vCPUs (AMD EPYC).", "r²SCAN DFPT permittivity and Born charges with their ground state (38 atoms, 24 k-points, further k-points of its own for the field's response): 43 s on 16 vCPUs (AMD EPYC).", "phono3py and FourPhonon, phonon Boltzmann transport with three-phonon scattering and randomly sampled four-phonon processes, after a fit of force constants to given forces (38 atoms, 126 three-phonon q-points): 5.9 min on 16 vCPUs (AMD EPYC).", "Together these used 6.8 vCPU-hours."]}}